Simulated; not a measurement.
{"formula": "Zr6MnSe2", "space_group": "P-62m", "property": "electric field gradients and quadrupole couplings", "method": {"name": "r²SCAN", "program": "dft", "known_error": "In our tests on 74 crystals, none a known magnet or with a U, 83 quadrupole couplings lay typically 10% from the measured ones, but small ones can be far off, and in four salts with nearly degenerate d orbitals Fe's Mössbauer splittings were mostly 1.6 to 3 times too large."}, "notes": ["The gradients are for atoms at rest. Vzz is the tensor's principal value of largest size. A coupling is the size of eQVzz/h, for the isotope's tabulated quadrupole moment Q (Stone, IAEA, INDC(NDS)-0833, 2021). A site's number counts its element's sites in the structure's order.", "The gradients are those of the magnetic state, whose order, uneven filling of the orbitals or slight distortion can give a site a gradient or an asymmetry that the structure's symmetry forbids. Where it makes a site's atoms differ, the largest is given. An NQR line leaves out the hyperfine field of that order, which would split it.", "The remaining notes are on the crystal's structure and ground state.", "r²SCAN can give a metal moments that are too large, or that the real one lacks, and can choose the wrong order."], "caution": "Some of these results are doubtful; see the notes after them.", "structure": {"cell": {"a": 7.495, "c": 3.649}, "sites": [["Zr", "3f", 0.4174, 0, 0], ["Zr", "3g", 0.7523, 0, 0.5], ["Mn", "1a", 0, 0, 0], ["Se", "2d", "1/3", "2/3", 0.5]], "relaxed_in": "r²SCAN", "starting_structure": "a calculated one from the Alexandria database"}, "values": {"sites": {"Zr1": {"Vzz_1e21_V_per_m2": -10.7, "asymmetry": 0.39, "isotope": "91Zr", "quadrupole_coupling_size_MHz": 45.7, "highest_NQR_line_MHz": 13.3}, "Zr2": {"Vzz_1e21_V_per_m2": -5.03, "asymmetry": 0.03, "isotope": "91Zr", "quadrupole_coupling_size_MHz": 21.4, "highest_NQR_line_MHz": 6.42}, "Mn": {"Vzz_1e21_V_per_m2": 0.16, "asymmetry": 0.0, "Vzz_axis": "along c", "isotope": "55Mn", "quadrupole_coupling_size_MHz": 1.29, "highest_NQR_line_MHz": 0.386}, "Se": {"Vzz_1e21_V_per_m2": -4.18, "asymmetry": 0.0}}}, "ground_state": {"method": "r²SCAN", "program": "dft", "energy_above_hull_meV_per_atom": 46, "magnetic_order": "ferromagnetic"}, "notes_on_the_results": {"notes": ["At Mn, a coarser mesh of k-points changes the gradient by 6%.", "By Löwdin's projections, Mn's d orbitals hold 5.80 electrons, and dxy + dx²−y² − (dxz + dyz)/2 − dz² is −0.11, with z along the axis of Vzz. These counts move charge from anions to cations, so they compare only between sites with like neighbours, and to about 0.03 electron. A positive imbalance makes Vzz more positive, but uneven p orbitals, which aren't counted, often outweigh it.", "At Zr1, Zr2 and Se, a coarser mesh of k-points may change the gradient by up to a quarter, or by 0.04 × 10²¹ V/m² where it is small."]}, "run_times": {"this_property": ["r²SCAN single point with electric field gradients, 2 runs (9 atoms, spin-polarised): 68 s (1,377 k-points) and 1.9 min (2,662 k-points) on 16 vCPUs (AMD EPYC).", "r²SCAN single point (9 atoms, 672 k-points, spin-polarised): 2.5 min on 4 vCPUs (AMD EPYC).", "Together these used 59 vCPU-minutes."]}}